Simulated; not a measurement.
{"formula": "PtBi2Te", "space_group": "R-3m", "property": "band gap", "method": {"name": "HSE06, without phonons or spin–orbit coupling, but for the values that name the coupling", "program": "dft", "known_error": "In our tests HSE06 closed several narrow gaps, of up to 0.3 eV, and an optical one of 0.75 eV. A zero can also be false where the real crystal has a lower symmetry."}, "notes": ["The calculation keeps the crystal's symmetry, so it could miss a gap that needs orbitals or charges to order, or atoms to pair."], "values": {"band_gap_eV": 0.0, "band_gap_with_spin_orbit_eV": 0.0}, "structure": {"cell": {"a": 4.159, "c": 21.832}, "sites": [["Pt", "3a", 0, 0, 0], ["Bi", "6c", 0, 0, 0.266], ["Te", "3b", 0, 0, 0.5]], "relaxed_in": "r²SCAN+rVV10", "starting_structure": "a calculated one from the Alexandria database"}, "ground_state": {"method": "r²SCAN+rVV10", "program": "dft", "energy_above_hull_meV_per_atom": 116, "band_gap_eV": 0.0, "band_gap_with_spin_orbit_eV": 0.0, "magnetic_order": "none"}, "notes_on_the_results": {"notes": ["When HSE06 is made self-consistent with spin–orbit coupling, there is still no gap."]}, "run_times": {"this_property": ["HSE06 single point with band energies (4 atoms, 196 k-points, bands at 7 k-points): 45 s on 16 vCPUs (Intel Xeon).", "HSE06 single point (4 atoms, 196 k-points): 23 s on 16 vCPUs (Intel Xeon).", "r²SCAN+SOC single point with band energies (4 atoms, 256 k-points, with a search for the band edges over many further k-points): 11 s on 16 vCPUs (Intel Xeon).", "HSE06+SOC single point with band energies (4 atoms, 196 k-points, bands at 3 k-points): 4.6 min on 16 vCPUs (Intel Xeon).", "r²SCAN single point, 2 runs (4 atoms): 6 s (108 k-points) and 36 s (2,048 k-points) on 4 vCPUs (Intel Xeon).", "r²SCAN single point with band energies (4 atoms, 500 k-points, bands at 213 k-points): 21 s on 4 vCPUs (Intel Xeon).", "Together these used 99 vCPU-minutes."]}}